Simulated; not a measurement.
{"formula": "Ti3Nb2Ge3", "space_group": "P6_3/mcm", "property": "electric field gradients and quadrupole couplings", "method": {"name": "r²SCAN", "program": "dft", "known_error": "In our tests on 74 crystals, 83 quadrupole couplings of various elements lay typically 10% from the measured ones, and within 25% four times in five, though small ones can be far off."}, "notes": ["The gradients are for atoms at rest. Vzz is the tensor's principal value of largest size. A coupling is the size of eQVzz/h, for the isotope's tabulated quadrupole moment Q (Stone, IAEA, INDC(NDS)-0833, 2021)."], "caution": "Some of these results are doubtful; see the notes after them.", "structure": {"cell": {"a": 7.64, "c": 5.302}, "sites": [["Ti", "6g", 0.2605, 0, 0.25], ["Nb", "4d", "1/3", "2/3", 0], ["Ge", "6g", 0.6198, 0, 0.25]], "relaxed_in": "r²SCAN", "starting_structure": "a calculated one, made by putting other elements into a structure from the Materials Project or the Crystallography Open Database and relaxing it with the learned potential PET-OMat"}, "values": {"sites": {"Ti": {"Vzz_1e21_V_per_m2": -3.79, "asymmetry": 0.16, "isotope": "49Ti", "quadrupole_coupling_size_MHz": 22.7, "highest_NQR_line_MHz": 4.84}, "Nb": {"Vzz_1e21_V_per_m2": -3.95, "asymmetry": 0.0, "Vzz_axis": "along c (towards a neighbouring Nb)", "isotope": "93Nb", "quadrupole_coupling_size_MHz": 30.6, "highest_NQR_line_MHz": 5.09}, "Ge": {"Vzz_1e21_V_per_m2": 6.69, "asymmetry": 0.95, "isotope": "73Ge", "quadrupole_coupling_size_MHz": 31.7, "highest_NQR_line_MHz": 4.88}}}, "ground_state": {"method": "r²SCAN", "program": "dft", "energy_above_hull_meV_per_atom": 47, "magnetic_order": "none"}, "notes_on_the_results": {"notes": ["By Löwdin's projections, Nb's d orbitals hold 4.47 electrons, and dxy + dx²−y² − (dxz + dyz)/2 − dz² is −0.11, with z along the axis of Vzz. These counts move charge from anions to cations, so they compare only between sites with like neighbours, and to about 0.03 electron. A positive imbalance makes Vzz more positive, but uneven p orbitals, which aren't counted, often outweigh it.", "At Ti and Ge, a coarser mesh of k-points may change the gradient by up to a quarter, or by 0.04 × 10²¹ V/m² where it is small.", "Where the asymmetry is near 1, Vzz's sign and axis say little."]}, "run_times": {"this_property": ["r²SCAN single point with electric field gradients (16 atoms, 972 k-points): 17 s on 16 vCPUs (AMD EPYC).", "r²SCAN single point with electric field gradients (16 atoms, 490 k-points): 30 s on 4 vCPUs (AMD EPYC).", "r²SCAN single point (16 atoms, 490 k-points): 45 s on 4 vCPUs (AMD EPYC).", "Together these used 9.5 vCPU-minutes."]}}